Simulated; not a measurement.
{"formula": "Ra2CaPuO6", "space_group": "C2/m", "property": "magnetic ground state among collinear orders", "method": {"name": "r²SCAN", "program": "dft", "known_error": "On compounds of Ce, Yb and the actinides in our tests, it told rightly whether a magnet has a net moment or is an antiferromagnet in 29 of 41, and gave moments to 30 of 43 that have no magnetic order."}, "notes": ["The moments are spins alone, and a site's is that within a sphere whose radius is about 0.4 of its atom's shortest bond.", "A label such as O1 counts that element's sites, in the structure's order.", "The values with spin–orbit coupling rest on a further run, with no atom moved and the spins started along c. All the others leave it out. A small change in an actinide's spin doesn't show that the coupling matters little.", "Nearly all the compounds of Ra from which the hull is built are copies of like elements' compounds, so a missing competing phase is likelier than usual.", "A partly filled 5f shell has several states in r²SCAN, and a calculation can end in one that is up to 0.1 eV per atom above the lowest, with another gap and another ranking of the magnetic orders.", "The moments on plutonium are the spins alone, without the orbital moment, which opposes the spin and is usually as large or larger. The real moments on plutonium, and their order, may be quite different, or they may vanish.", "r²SCAN puts the filled 5f levels of plutonium too high and the empty ones too low, so the real gap may be much wider than r²SCAN's, as it was by 1.5 to 2 eV in our tests of three dioxides."], "caution": "Some of these results are doubtful; see the notes after them.", "structure": {"cell": {"a": 10.674, "b": 6.158, "c": 6.205, "beta": 125.22}, "sites": [["Ra", "4i", 0.25, 0, 0.7501], ["Ca", "2a", 0, 0, 0], ["Pu", "2d", 0, 0.5, 0.5], ["O", "4i", 0.2644, 0, 0.2276], ["O", "8j", 0.0179, 0.2643, 0.2822]], "relaxed_in": "r²SCAN", "starting_structure": "a guess, made by putting other elements into another crystal's structure, with its cell estimated from like compounds, by learned potentials and a fit to DFT's volumes"}, "values": {"magnetic_order": "antiferromagnetic", "kind_of_order_is_decided_in_this_method": true, "net_moment_μB_per_formula_unit": 0.0, "site_moments_μB": {"Pu": [2.04, -2.04], "O1": [0.06, -0.06], "O2": [0.07, -0.07]}, "with_spin_orbit": {"sizes_of_spin_moments_μB": {"Pu": 0.2}}, "without_it_on_the_same_k_points": {"sizes_of_spin_moments_μB": {"Pu": 2.04}}, "list_of_orders": [{"order": "the ground state's order (spins opposed in none of the Pu–Pu pairs at 6.16 Å, all at 6.19 Å and all at 6.21 Å)", "energy_meV_per_magnetic_atom": -1.1}, {"order": "spins opposed in 1/3 of the Pu–Pu pairs at 6.16 Å, half at 6.19 Å and all at 6.21 Å", "energy_meV_per_magnetic_atom": -0.4}, {"order": "spins opposed in 2/3 of the Pu–Pu pairs at 6.16 Å, none at 6.19 Å and all at 6.21 Å", "energy_meV_per_magnetic_atom": -0.4}, {"order": "spins opposed in 1/3 of the Pu–Pu pairs at 6.16 Å, half at 6.19 Å and none at 6.21 Å", "energy_meV_per_magnetic_atom": -0.1}, {"order": "parallel spins", "energy_meV_per_magnetic_atom": 0}]}, "ground_state": {"method": "r²SCAN", "program": "dft", "energy_above_hull_meV_per_atom": 0}, "notes_on_the_results": {"notes": ["By their coarse meshes of k-points, the list's energies can be several meV off.", "The crystal's relaxation began in space group P2_1/c with 20 atoms in the primitive cell, and ended within 0.03 Å of the higher symmetry of space group C2/m.", "Spins are parallel out to 6.16 Å, and opposed in all of the Pu–Pu pairs at 6.19 Å and in all at 6.20 Å. The spins form alternating (001) layers, 5.1 Å apart. With its spins parallel, the net moment is 2.00 μB per formula unit, which counts the spin outside the spheres too.", "This is the lowest state found from nine collinear starts. The list's distances and energies, per Pu, are from rougher runs with fewer k-points, on the structure relaxed from parallel spins. With the two compared states relaxed and with the full k-points, this state lies 1.2 meV per Pu below parallel spins. The list leaves out further states, from +0.4 up."]}}